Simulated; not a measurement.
{"formula": "EuHBr", "space_group": "P4/nmm", "property": "dielectric response", "method": {"name": "r²SCAN finite displacements for the vibrations and the Born charges, by forces and Berry phases, and HSE06 perturbation theory for the electronic permittivity, at 0 K, in its magnetic order", "program": "dft", "known_error": "In our tests of this method on magnetic insulators in which HSE06 gave a value, most of them with a U, the electronic permittivity was typically 5% from the measured one (12 crystals, whose mean errors reached 10%), and the static one typically 7% (15, many measured at room temperature, whose mean errors reached 21%)."}, "notes": ["Perturbation theory here doesn't take r²SCAN with spin, so the electronic permittivity is HSE06's, on the same structure. In our tests HSE06's electronic permittivity was 5% below the measured one in MnO, but 20 and 51% above it in two compounds of Eu.", "The indices and the reflectance, at normal incidence, hold well below the gap and above the vibrations, and the polarisability is by Clausius and Mossotti's relation. A single permittivity is a mean over directions, and the single index and the reflectance follow from the mean electronic permittivity. The principal indices are listed lowest first, and the birefringence is their spread.", "Tensors have x along a and y in the plane of a and b, and a Born tensor is that of the atom at its site's listed position, with a row for each direction of the field.", "The listed frequencies are harmonic, at Γ and transverse, with each degenerate set given once. Stability away from Γ wasn't calculated.", "The remaining notes are on the crystal's structure and ground state.", "r²SCAN can make the volume of a compound of divalent Eu 5% too small.", "r²SCAN puts europium's filled 4f states too high, so the real gap may be much wider than r²SCAN's.", "r²SCAN can choose the wrong magnetic order, or give one to a crystal that really has none."], "caution": "Some of these results are doubtful; see the notes after them.", "structure": {"origin_choice": 2, "cell": {"a": 4.138, "c": 7.271}, "sites": [["Eu", "2c", 0.25, 0.25, 0.1841], ["H", "2a", 0.75, 0.25, 0], ["Br", "2c", 0.25, 0.25, 0.6541]], "relaxed_in": "r²SCAN", "starting_structure": "a calculated one from the Open Quantum Materials Database"}, "values": {"static_permittivity": 9.46, "electronic_permittivity": 4.28, "ionic_permittivity": 5.18, "refractive_index": 2.07, "principal_refractive_indices": [2.056, 2.074, 2.074], "birefringence": 0.018, "reflectance_below_the_gap": 0.121, "electronic_polarisability_Å3_per_formula_unit": 7.76, "static_permittivity_tensor": [[8.5, 0, 0], [0, 8.5, 0], [0, 0, 11.4]], "electronic_permittivity_tensor": [[4.3, 0, 0], [0, 4.3, 0], [0, 0, 4.23]], "born_charges_e": [{"site": "Eu", "mean": 2.27, "tensor": [[2.3, 0, 0], [0, 2.3, 0], [0, 0, 2.21]]}, {"site": "H", "mean": -0.94, "tensor": [[-0.96, 0, 0], [0, -0.96, 0], [0, 0, -0.89]]}, {"site": "Br", "mean": -1.33, "tensor": [[-1.34, 0, 0], [0, -1.34, 0], [0, 0, -1.32]]}], "infrared_active_frequencies_cm-1": [80, 107, 782, 936], "permittivity_that_each_adds": [2.14, 2.0, 0.8, 0.24], "other_optical_frequencies_cm-1": [75, 83, 125, 128, 871, 876], "highest_polar_longitudinal_frequency_cm-1": 1012}, "ground_state": {"method": "r²SCAN", "program": "dft", "energy_above_hull_meV_per_atom": 0, "magnetic_order": "ferromagnetic"}, "notes_on_the_results": {"notes": ["Of the 5.18 that the ions add to the mean permittivity, 2.14 comes from the vibration at 80 cm⁻¹ (kinetic energy 66% Br and 34% Eu), 2.00 from that at 107 cm⁻¹ (66% Br and 34% Eu) and 0.80 from that at 782 cm⁻¹ (100% H). The polar vibrations' mean frequency, weighted by what each adds and taken over inverse squares, is 101 cm⁻¹.", "The lowest optical vibration's kinetic energy is 76% Eu and 24% Br, and the highest one's 100% H.", "Where the gap without exact exchange is narrow or closed, as it is here, HSE06's electronic permittivity can be far off.", "The structure's symmetry forbids piezoelectricity.", "For comparison, the crystal was relaxed again and calculated wholly in PBEsol, with a U of 8.8 eV on Eu. Its volume there is 2.8% smaller. Its gap on the k-mesh is then 2.88 eV. That gives a mean electronic permittivity of 4.72 and a static one of 9.84, with the lowest vibration at 75 cm⁻¹. That relaxation, and any run in PBEsol with phonons or Berry phases, count in this record's times, but not in its values."]}, "run_times": {"this_property": ["r²SCAN finite-difference Γ-point phonons with their ground state (6 atoms, 294 k-points, spin-polarised): 50 s on 16 vCPUs (AMD EPYC).", "r²SCAN single point with Berry-phase polarisation, 9 runs (6 atoms, 405 k-points, spin-polarised): 10 to 49 s each on 4 vCPUs, summing to 5.0 min.", "HSE06 single point (6 atoms, 64 k-points, spin-polarised): 17 s on 16 vCPUs (Intel Xeon).", "HSE06 DFPT permittivity and Born charges with their ground state (6 atoms, 64 k-points, further k-points of its own for the field's response, spin-polarised): 1.7 min on 16 vCPUs (AMD EPYC).", "PBEsol+U single point, 2 runs (6 atoms, spin-polarised): 5 s (64 k-points) and 11 s (300 k-points) on 4 vCPUs (AMD EPYC).", "PBEsol+U relaxation (6 atoms, 64 k-points, spin-polarised, 6 steps): 12 s on 4 vCPUs (AMD EPYC).", "PBEsol+U single point with band energies, 3 runs (6 atoms, 300 k-points, spin-polarised): from 10 s (bands at 10 k-points) to 16 s (bands at 69 k-points) on 4 vCPUs (AMD EPYC), summing to 40 s.", "PBEsol+U DFPT Γ-point phonons, permittivity and Born charges with their ground state (6 atoms, 128 k-points, further k-points of its own for the field's response, spin-polarised): 15 s on 16 vCPUs (AMD EPYC).", "Together these used 73 vCPU-minutes."]}}